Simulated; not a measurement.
{"formula": "Au10Zn2Bi", "space_group": "Fmmm", "property": "Bader charges", "method": {"name": "r²SCAN, with Bader's analysis of the density", "program": "our DFT code", "known_error": "In our tests on over 100 crystals, our DFT code's and VASP's mean charges of an element differed by 0.01 e in the median, and by about 0.3 e at most, in perchlorates, where our DFT code's match a calculation with all the electrons."}, "notes": ["Sites are numbered by element in the order of the structure's list, and are given only where an element's atoms differ by 0.05 e or more.", "A Bader charge is not an oxidation state: in a salt it's usually smaller, and in an alloy it also counts how the atoms share the space.", "Our own script averages the atoms' charges, and gives any maximum of the density on a bond between two like atoms of a non-metal or metalloid to those atoms.", "Electrons between the atoms, as in an electride, count as an atom's unless the density has a maximum there.", "The values leave out spin–orbit coupling."], "values": {"mean_charges_e": {"Au": -0.2, "Zn": 0.64, "Bi": 0.74}, "charges_of_unlike_sites_e": {"Au1": -0.11, "Au2": -0.25, "Au3": -0.2}, "mean_basin_volumes_Å3": {"Au": 19.4, "Zn": 11.2, "Bi": 23.9}}, "structure": {"cell": {"a": 5.611, "b": 12.748, "c": 13.426}, "sites": [["Au", "8d", 0.25, 0, 0.25], ["Au", "16m", 0, 0.1122, 0.3958], ["Au", "16m", 0, 0.176, 0.1635], ["Zn", "8e", 0.25, 0.25, 0], ["Bi", "4a", 0, 0, 0]], "relaxed_in": "r²SCAN", "starting_structure": "a calculated one from the Alexandria database"}, "ground_state": {"method": "r²SCAN", "program": "our DFT code", "energy_above_hull_meV_per_atom": 68, "magnetic_order": "none"}, "run_times": {"this_property": ["Our DFT code, r²SCAN single point with Bader charges (13 atoms, 384 k-points): 23 s on 16 vCPUs (Intel Xeon)."]}}